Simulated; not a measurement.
{"formula": "La2Co7", "space_group": "R-3m", "property": "magnetocrystalline anisotropy and orbital moments", "method": {"name": "r²SCAN with spin–orbit coupling, in the projected form, by second variation, summed by tetrahedra, without the spins' canting", "program": "dft", "known_error": "On 20 ferromagnetic metals in our tests, given their measured structures and orders, it had the measured easy direction for 16 and the anisotropy constant within a factor of two for 10, but another order can reverse its sign. r²SCAN has no unique form for spins that can tilt. On 60 random magnets with small cells, in the DFT code but with smearing, older PAW data and coarser k-meshes, the spin–orbit part in its multicollinear form, which we trust less, differed from the projected form's by a median of 21%, and had the other sign for 6."}, "notes": ["The anisotropy field is 2K/M, the magnetic hardness is √(K/μ₀M²), and the bound on the energy product is for a coercivity as large as that field.", "The anisotropy is for 0 K, and includes the dipolar energy. We haven't tested the orbital moments against measurements.", "An element's sites are numbered as they come in the structure.", "The remaining notes are on the crystal's structure and ground state.", "r²SCAN puts the magnetic metals Cr, Fe and Co too low in energy beside many of their compounds, so one that has been made can seem unstable, most of all where that element is among its competing phases.", "r²SCAN can give a metal moments that are too large, or that the real one lacks, and can choose the wrong order."], "structure": {"cell": {"a": 5.161, "c": 36.141}, "sites": [["La", "6c", 0, 0, 0.3497], ["La", "6c", 0, 0, 0.4489], ["Co", "3a", 0, 0, 0], ["Co", "6c", 0, 0, 0.1169], ["Co", "6c", 0, 0, 0.2249], ["Co", "9d", 0.5, 0, 0.5], ["Co", "18h", 0.1568, 0.8432, 0.9397]], "relaxed_in": "r²SCAN", "starting_structure": "a calculated one from the Materials Project"}, "values": {"anisotropy_constant_MJ_per_m3": 0.62, "anisotropy_energy_meV_per_magnetic_atom": 0.077, "easy_axis": "c", "direction_is_clear_of_the_k_point_error": true, "anisotropy_field_T": 1.9, "magnetic_hardness_parameter": 1.09, "bound_on_the_energy_product_kJ_per_m3": 132, "spin_magnetisation_T": 0.81, "orbital_moments_μB": {"spins along c": {"La1": -0.021, "La2": -0.029, "Co1": 0.082, "Co2": 0.092, "Co3": 0.107, "Co4": 0.095, "Co5": 0.095}, "spins along a": {"La1": -0.018, "La2": -0.021, "Co1": 0.083, "Co2": 0.079, "Co3": 0.078, "Co4": 0.095, "Co5": 0.089}}}, "measured": ["Measured on La2Co7 (P63/mmc): saturation moment per atom 0.733 μB."], "ground_state": {"method": "r²SCAN", "program": "dft", "energy_above_hull_meV_per_atom": 91, "magnetic_order": "ferromagnetic"}, "notes_on_the_results": {"notes": ["Spin–orbit coupling is added to the collinear state by second variation. In r²SCAN the spin moments within atomic spheres are La1 −0.33, La2 −0.28, Co1 1.44, Co2 1.89, Co3 1.84, Co4 1.78, Co5 1.66 μB. The magnetic atoms are taken to be those of Co1, Co2, Co3, Co4 and Co5.", "The easy axis is c. Spins at right angles to it, along a, cost 0.077 meV per magnetic atom more, so K = 0.62 MJ/m³, to within about 0.02 from the k-points and how they are summed.", "In meV per magnetic atom, the energy along a less that along c is made of +0.070 from spin–orbit coupling in second variation with smearing, −0.003 from removing the smearing and +0.010 from the dipolar fields between the atoms (without a sample's shape). Half the change in each element's spin–orbit energy is La +0.006, Co +0.060. That splits what two elements cause together equally between them, and would add up to the first part if second order were exact.", "Orbital moments are means over a site's atoms, projected on orthogonalised (Löwdin) atomic orbitals, in second variation, and positive where parallel to the atom's spin.", "The dipolar part is summed over the spin density of the run without spin–orbit coupling. It leaves out each atom's field on itself, taking an atom to be all the points that lie nearest to it. With touching spheres as the atoms, it would be +0.011 meV per magnetic atom, in place of +0.010.", "In its projected form, r²SCAN sees the spin density only along the direction that is being tested, so a tilt of the spins away from that direction has no exchange field. Symmetry lets the spins cant when they lie along some of these directions. The projected form leaves out the energy of that canting, which can exceed the whole anisotropy, and reverse its sign.", "The finest k-mesh has 1,176 points. The directions' energies are summed on it by tetrahedra, which have no smearing but converge more slowly with the k-mesh. The density, the spin and orbital moments and the elements' shares have a Gaussian smearing of 0.1 eV. The PAW data and the cutoff, of 561 eV, are the defaults of the DFT code."]}, "run_times": {"this_property": ["r²SCAN single point (18 atoms, 147 k-points, spin-polarised): 65 s on 4 vCPUs (Intel Xeon).", "NumPy and SciPy, dipolar sum over the spin density: 15 s on 4 vCPUs (Intel Xeon).", "r²SCAN single point with force-theorem magnetic anisotropy, continued from the converged state (18 atoms, 147 k-points, 1,176-point k-mesh for the non-self-consistent bands, spin-polarised): 7.9 min on 4 vCPUs (Intel Xeon).", "Together these used 37 vCPU-minutes."]}}